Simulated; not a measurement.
{"formula": "Ac2Hg3O6", "space_group": "C2/m", "property": "electric field gradients and quadrupole couplings", "method": {"name": "r²SCAN", "program": "dft", "known_error": "These runs use's own PAW data, which differ from the ground state's."}, "notes": ["The gradients are for atoms at rest. Vzz is the tensor's principal value of largest size. A coupling is the size of eQVzz/h, for the isotope's tabulated quadrupole moment Q (Stone, IAEA, INDC(NDS)-0833, 2021). A site's number counts its element's sites in the structure's order.", "Spin–orbit coupling is left out, which can move the gradients at and beside Hg. In our tests it moved some heavy elements' by next to nothing, and Bi's in Bi₂Se₃ by over half.", "The remaining notes are on the crystal's structure and ground state.", "The gap in r²SCAN is typically 20 to 30% too narrow, by our tests."], "structure": {"cell": {"a": 15.284, "b": 4.09, "c": 6.743, "beta": 92.5}, "sites": [["Hg", "2a", 0, 0, 0], ["Hg", "4i", 0.3303, 0, 0.9136], ["Ac", "4i", 0.1335, 0, 0.5641], ["O", "4i", 0.0188, 0, 0.2916], ["O", "4i", 0.3073, 0, 0.6217], ["O", "4i", 0.3474, 0, 0.205]], "relaxed_in": "r²SCAN", "starting_structure": "a calculated one from the Alexandria database"}, "values": {"sites": {"Hg1": {"Vzz_1e21_V_per_m2": -75.8, "asymmetry": 0.04, "Vzz_axis": "towards a neighbouring O", "isotope": "201Hg", "quadrupole_coupling_size_MHz": 709, "highest_NQR_line_MHz": 355}, "Hg2": {"Vzz_1e21_V_per_m2": -75.0, "asymmetry": 0.05, "Vzz_axis": "towards a neighbouring O", "isotope": "201Hg", "quadrupole_coupling_size_MHz": 702, "highest_NQR_line_MHz": 351}, "Ac": {"Vzz_1e21_V_per_m2": 11.9, "asymmetry": 0.56}, "O1": {"Vzz_1e21_V_per_m2": 13.0, "asymmetry": 0.06, "isotope": "17O", "quadrupole_coupling_size_MHz": 8.04, "highest_NQR_line_MHz": 2.41}, "O2": {"Vzz_1e21_V_per_m2": 12.6, "asymmetry": 0.01, "isotope": "17O", "quadrupole_coupling_size_MHz": 7.79, "highest_NQR_line_MHz": 2.34}, "O3": {"Vzz_1e21_V_per_m2": 13.4, "asymmetry": 0.11, "isotope": "17O", "quadrupole_coupling_size_MHz": 8.32, "highest_NQR_line_MHz": 2.49}}}, "ground_state": {"method": "r²SCAN", "program": "dft", "energy_above_hull_meV_per_atom": 0, "magnetic_order": "none"}, "notes_on_the_results": {"notes": ["We haven't compared a gradient at Hg1, Hg2 and Ac with measurement, so the known error doesn't cover it."]}, "run_times": {"this_property": ["r²SCAN single point with electric field gradients (11 atoms, 200 k-points): 81 s on 4 vCPUs (Intel Xeon)."]}}